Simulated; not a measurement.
{"material": "amorphous SiO₂/largely crystalline HfO₂ with an oxide layer of 75% Lu and 25% Nb", "family": "dipole layers between amorphous silica and largely crystalline hafnia", "design": {"dopant": "Lu", "codopant": "Nb", "share": 25}, "added_cations_1e14_per_cm2": {"Lu": 5.44, "Nb": 1.81}, "method": "Learned potentials made this structure. NEP89 quenched the two films, and PET-MAD relaxed them, and then, with every mass set to 25 u, melted the middle of the stack at 5000 K, held it at 3200 K for 4.5 ps, cooled it to 1400 K in 9 ps and then to 100 K, and relaxed it. r²SCAN at 500 eV (PAW, Γ point, dipole correction) then relaxed it for up to 12 steps, towards 0.12 eV/Å. Atoms tagged 0 stayed where the potentials put them, and those tagged 2 moved as one body. The undoped stacks' and crystalline oxides' values were calculated beforehand in the DFT code, with the same PAW files. A threshold shift is the vacuum step of a blank, which is the same stack with a layer of HfO₂, less this stack's.", "check_against_measurements": "This method missed its check: for six elements, differences between mean shifts were 0.32 V off, where 0.25 was allowed and predicting no change gives 0.44. That supports a large change's direction, and not its size. The other quantities are unchecked. No measured shift was compared for Lu. No measured shift was compared for Nb.", "limits": "There is no silicon channel, gate metal or fixed charge, and the layer was put at the interface by hand. The potentials have no explicit long-range electrostatics. PET-MAD's energies favour large dipoles more than r²SCAN's do, so it probably exaggerates differences between layers. The slab's free faces can set its gap. The melt's height is fixed by an assumed volume for each oxide, which the added thickness mostly repeats.", "note": "This is one small glass. Its step scatters from glass to glass by 0.6 to 1.2 V, depending on the layer, so only the mean of many is a prediction. A state's shares are as the DFT code divides it among the atoms, and another division would give other shares.", "zero_of_the_shifts": "The blank only adds HfO₂ to HfO₂, which should shift nothing, yet its vacuum step lies 0.26 ± 0.05 V from that of the stack with no layer, for an unknown cause. So the zero of these shifts is unsure by about that much, and those from the blank were mostly more negative than the measured ones. This layer's mean shift is negative from the blank and positive from the stack with no layer, so the calculation doesn't show which way it moves a threshold.", "threshold_shift_of_all_cells_V": {"mean": -0.088, "standard_error": 0.078, "cells": 126, "mean_from_the_stack_with_no_layer": 0.186}, "r2SCAN": {"vacuum_step_hafnia_less_silica_eV": -0.763, "slab_gap_eV": 3.032, "highest_filled_state_shares": {"Si": 0.0, "O": 0.93, "Hf": 0.04, "Nb": 0.0, "Lu": 0.02}, "lowest_empty_state_shares": {"Si": 0.0, "O": 0.32, "Hf": 0.06, "Nb": 0.61, "Lu": 0.0}, "threshold_shift_V": -0.61, "largest_force_left_eV_per_angstrom": 0.093, "dopants": {"Lu": {"effective_coordination_number": 4.98, "oxygen_bond_angstrom": 2.18, "share_of_its_oxygens_on_Si": 0.59, "share_of_its_oxygens_on_Hf": 0.48}, "Nb": {"effective_coordination_number": 5.59, "oxygen_bond_angstrom": 1.984, "share_of_its_oxygens_on_Si": 0.1, "share_of_its_oxygens_on_Hf": 0.9}}, "Si_O_Si_bridges": 40, "oxygens_on_one_Si": 16, "O_O_bonds": 0}, "structure_from_the_learned_potentials": {"cell_angstrom": [10.5, 10.5, 29.0], "elements": "Si Si Si O Si O Si O O O O Si Si Si Si O O Si O Si Si O O Si O Si O O Si O O Si O Si O Si Si O Si Si Si O O O O O O O O Si O O O O Si O O O O O O O O O O O O O O O O O O Hf Hf O O O O O O O O O Hf O O O O O O O O Hf O O O Hf O Hf O O Hf O Hf Hf Hf O O O Hf O O Hf Hf O O Hf O O Hf Hf O O O Hf Hf O O Hf Hf O Hf O O O O Hf Hf O O Hf O O O O Nb Lu Lu Lu Nb O Lu O O O O O O O O O O Lu O Lu", "tags": "1011110001110111010111011010011010000100011100000101010010010000010101112111121121112221222121112212112211222222221122221121211112112121121212211111111111111111111111", "positions_angstrom": [[3.676, 5.444, 10.95], [4.583, 10.281, 6.012], [6.703, 5.332, 10.573], [0.716, 1.437, 10.524], [6.305, 10.37, 12.401], [7.79, 4.204, 10.006], [7.96, 3.932, 8.397], [3.571, 0.845, 5.254], [2.392, 4.998, 7.516], [2.756, 0.126, 14.8], [6.151, 6.603, 9.655], [8.7, 9.048, 11.546], [2.43, 1.911, 5.771], [1.129, 5.904, 14.82], [1.728, 0.575, 13.537], [3.054, 0.737, 9.853], [4.439, 0.126, 7.615], [2.49, 3.738, 13.191], [9.932, 1.533, 7.27], [5.197, 4.726, 14.692], [9.661, 1.299, 11.025], [3.608, 6.632, 11.942], [4.771, 2.489, 8.792], [1.614, 0.083, 10.51], [5.165, 4.597, 10.834], [3.667, 1.329, 8.416], [3.193, 5.984, 9.527], [2.744, 3.464, 5.342], [8.448, 7.494, 6.568], [7.325, 5.772, 11.93], [3.881, 4.06, 13.933], [3.612, 7.319, 6.299], [9.081, 2.42, 11.955], [7.721, 10.218, 5.83], [0.664, 5.128, 5.65], [2.115, 6.365, 8.347], [6.062, 6.389, 8.037], [7.333, 0.217, 13.642], [2.249, 4.91, 5.891], [8.604, 1.15, 8.124], [9.87, 1.815, 5.666], [2.197, 2.137, 13.184], [7.18, 9.569, 11.26], [9.674, 10.326, 11.707], [9.361, 3.34, 5.329], [0.924, 1.578, 5.201], [7.606, 2.42, 7.939], [9.434, 7.773, 7.846], [8.337, 8.736, 5.528], [10.355, 8.072, 9.19], [4.711, 6.505, 7.177], [5.914, 1.417, 11.921], [7.852, 10.403, 7.443], [5.048, 9.507, 12.806], [9.651, 4.77, 6.072], [9.295, 4.494, 7.645], [0.784, 6.74, 9.173], [6.132, 10.405, 5.485], [3.072, 6.178, 5.242], [6.304, 3.542, 14.659], [4.128, 8.732, 5.712], [7.008, 7.414, 7.262], [8.808, 6.131, 5.738], [6.715, 4.896, 8.027], [2.352, 7.602, 7.308], [4.194, 8.474, 15.75], [8.712, 0.802, 5.087], [0.929, 9.365, 9.588], [2.51, 1.845, 7.398], [8.827, 0.981, 9.67], [9.253, 8.094, 10.358], [1.28, 4.608, 13.798], [8.608, 1.608, 23.84], [3.228, 6.983, 19.866], [8.058, 10.216, 19.737], [4.267, 6.82, 18.186], [1.878, 8.583, 19.601], [8.578, 3.359, 21.885], [4.435, 3.281, 18.365], [9.525, 3.042, 18.171], [0.924, 8.594, 23.913], [4.336, 8.7, 20.292], [7.214, 5.066, 20.008], [1.593, 3.206, 18.225], [4.733, 5.096, 22.37], [8.612, 8.6, 23.849], [8.575, 10.347, 21.893], [7.794, 5.391, 15.391], [5.852, 3.349, 22.073], [3.362, 1.6, 23.852], [8.581, 6.858, 21.884], [1.985, 1.53, 20.048], [0.608, 6.852, 22.084], [3.055, 3.465, 19.717], [1.59, 0.013, 17.865], [9.796, 4.954, 20.083], [3.364, 8.591, 23.84], [7.322, 6.849, 23.466], [4.515, 1.398, 20.196], [9.988, 5.104, 22.371], [7.792, 8.09, 15.344], [7.526, 6.473, 17.906], [7.317, 3.354, 23.466], [3.329, 6.83, 21.892], [8.354, 6.837, 19.734], [3.149, 10.329, 19.781], [9.988, 8.599, 22.383], [3.323, 10.353, 21.895], [3.324, 3.34, 21.886], [3.362, 5.087, 23.846], [9.989, 1.602, 22.378], [0.922, 1.602, 23.908], [0.919, 5.102, 23.904], [7.32, 10.351, 23.474], [3.344, 6.66, 16.431], [0.3, 0.274, 14.121], [0.6, 3.352, 22.087], [2.073, 10.347, 23.483], [6.173, 8.597, 23.897], [0.602, 10.349, 22.1], [8.284, 3.347, 19.825], [8.208, 3.654, 16.32], [6.167, 5.1, 23.895], [2.026, 5.371, 19.431], [8.609, 5.108, 23.836], [0.38, 4.841, 18.289], [5.763, 1.61, 18.578], [2.432, 6.881, 14.509], [6.956, 3.271, 17.914], [2.072, 6.844, 23.476], [8.915, 6.868, 16.458], [10.197, 6.587, 14.702], [4.732, 1.601, 22.376], [9.749, 8.625, 20.094], [6.17, 1.607, 23.899], [9.678, 10.453, 18.441], [7.137, 1.675, 20.08], [4.74, 8.595, 22.373], [0.44, 1.592, 18.739], [5.848, 10.35, 22.089], [7.23, 8.442, 19.923], [2.072, 3.348, 23.474], [5.854, 6.846, 22.075], [4.408, 5.143, 20.257], [9.745, 1.72, 20.327], [2.06, 8.257, 17.053], [0.29, 8.846, 18.322], [4.156, 7.799, 13.496], [9.005, 9.758, 14.718], [4.483, 2.481, 10.852], [3.06, 9.8, 16.487], [9.972, 8.761, 16.589], [7.707, 6.658, 13.741], [6.908, 0.103, 18.127], [2.038, 10.27, 12.079], [4.129, 0.136, 17.824], [9.735, 4.918, 16.673], [2.863, 4.055, 11.554], [5.499, 6.197, 14.012], [1.634, 5.541, 16.402], [4.735, 5.157, 16.208], [10.139, 6.917, 18.31], [8.669, 2.16, 15.207], [5.718, 5.155, 18.408], [8.81, 8.357, 12.979], [7.592, 2.315, 13.42]]}, "structure_after_r2SCAN": {"cell_angstrom": [10.5, 10.5, 29.0], "elements": "Si Si Si O Si O Si O O O O Si Si Si Si O O Si O Si Si O O Si O Si O O Si O O Si O Si O Si Si O Si Si Si O O O O O O O O Si O O O O Si O O O O O O O O O O O O O O O O O O Hf Hf O O O O O O O O O Hf O O O O O O O O Hf O O O Hf O Hf O O Hf O Hf Hf Hf O O O Hf O O Hf Hf O O Hf O O Hf Hf O O O Hf Hf O O Hf Hf O Hf O O O O Hf Hf O O Hf O O O O Nb Lu Lu Lu Nb O Lu O O O O O O O O O O Lu O Lu", "tags": "1011110001110111010111011010011010000100011100000101010010010000010101112111121121112221222121112212112211222222221122221121211112112121121212211111111111111111111111", "positions_angstrom": [[3.719, 5.456, 10.961], [4.583, 10.281, 6.012], [6.728, 5.355, 10.567], [0.748, 1.443, 10.51], [6.37, 10.37, 12.439], [7.818, 4.227, 10.002], [7.96, 3.932, 8.397], [3.571, 0.845, 5.254], [2.392, 4.998, 7.516], [2.845, 0.075, 14.792], [6.16, 6.618, 9.648], [8.763, 9.05, 11.567], [2.43, 1.911, 5.771], [1.257, 5.869, 14.881], [1.824, 0.551, 13.541], [3.064, 0.721, 9.841], [4.439, 0.126, 7.615], [2.606, 3.709, 13.227], [9.932, 1.533, 7.27], [5.302, 4.7, 14.736], [9.698, 1.303, 11.014], [3.731, 6.654, 11.944], [4.771, 2.489, 8.792], [1.632, 0.076, 10.508], [5.204, 4.601, 10.82], [3.667, 1.329, 8.416], [3.18, 5.981, 9.548], [2.744, 3.464, 5.342], [8.448, 7.494, 6.568], [7.355, 5.834, 11.909], [4.008, 4.027, 13.943], [3.612, 7.319, 6.299], [9.122, 2.428, 11.944], [7.721, 10.218, 5.83], [0.664, 5.128, 5.65], [2.115, 6.365, 8.347], [6.062, 6.389, 8.037], [7.405, 0.206, 13.681], [2.249, 4.91, 5.891], [8.604, 1.15, 8.124], [9.87, 1.815, 5.666], [2.333, 2.104, 13.173], [7.243, 9.568, 11.301], [9.734, 10.333, 11.698], [9.361, 3.34, 5.329], [0.924, 1.578, 5.201], [7.606, 2.42, 7.939], [9.434, 7.773, 7.846], [8.337, 8.736, 5.528], [10.364, 8.078, 9.185], [4.711, 6.505, 7.177], [5.99, 1.417, 11.947], [7.852, 10.403, 7.443], [5.106, 9.52, 12.844], [9.651, 4.77, 6.072], [9.295, 4.494, 7.645], [0.78, 6.737, 9.162], [6.132, 10.405, 5.485], [3.072, 6.178, 5.242], [6.395, 3.511, 14.699], [4.128, 8.732, 5.712], [7.008, 7.414, 7.262], [8.808, 6.131, 5.738], [6.715, 4.896, 8.027], [2.352, 7.602, 7.308], [4.293, 8.456, 15.798], [8.712, 0.802, 5.087], [0.939, 9.37, 9.567], [2.51, 1.845, 7.398], [8.849, 0.983, 9.667], [9.278, 8.095, 10.365], [1.404, 4.54, 13.897], [8.724, 1.584, 23.906], [3.34, 6.962, 19.939], [8.192, 10.203, 19.807], [4.37, 6.782, 18.251], [2.011, 8.568, 19.625], [8.694, 3.335, 21.952], [4.547, 3.254, 18.435], [9.643, 3.024, 18.222], [1.039, 8.57, 23.98], [4.455, 8.675, 20.358], [7.331, 5.046, 20.076], [1.711, 3.201, 18.314], [4.848, 5.072, 22.436], [8.727, 8.576, 23.916], [8.691, 10.324, 21.96], [7.933, 5.338, 15.428], [5.968, 3.326, 22.14], [3.478, 1.577, 23.918], [8.697, 6.834, 21.951], [2.106, 1.486, 20.096], [0.724, 6.829, 22.151], [3.175, 3.452, 19.783], [1.69, 0.004, 17.863], [9.915, 4.933, 20.148], [3.48, 8.568, 23.906], [7.438, 6.826, 23.532], [4.647, 1.361, 20.258], [10.104, 5.08, 22.438], [7.913, 8.047, 15.362], [7.655, 6.439, 17.958], [7.432, 3.33, 23.532], [3.445, 6.806, 21.958], [8.479, 6.817, 19.795], [3.292, 10.302, 19.85], [10.104, 8.575, 22.449], [3.438, 10.329, 21.962], [3.439, 3.317, 21.952], [3.478, 5.063, 23.912], [10.104, 1.578, 22.444], [1.037, 1.578, 23.975], [1.034, 5.078, 23.97], [7.435, 10.328, 23.54], [3.471, 6.661, 16.498], [0.386, 0.291, 14.126], [0.716, 3.328, 22.154], [2.189, 10.324, 23.55], [6.288, 8.573, 23.964], [0.717, 10.325, 22.166], [8.403, 3.332, 19.893], [8.357, 3.622, 16.399], [6.283, 5.077, 23.962], [2.133, 5.367, 19.503], [8.724, 5.084, 23.903], [0.501, 4.825, 18.351], [5.894, 1.584, 18.64], [2.558, 6.832, 14.548], [7.075, 3.252, 17.971], [2.187, 6.82, 23.543], [9.029, 6.847, 16.508], [10.324, 6.552, 14.74], [4.847, 1.577, 22.442], [9.889, 8.599, 20.154], [6.285, 1.583, 23.965], [9.803, 10.432, 18.505], [7.252, 1.665, 20.147], [4.856, 8.572, 22.44], [0.567, 1.572, 18.796], [5.963, 10.327, 22.156], [7.372, 8.428, 19.994], [2.188, 3.324, 23.541], [5.97, 6.822, 22.142], [4.521, 5.119, 20.32], [9.866, 1.697, 20.382], [2.168, 8.248, 17.088], [0.408, 8.825, 18.363], [4.281, 7.769, 13.556], [9.101, 9.738, 14.748], [4.541, 2.473, 10.872], [3.156, 9.803, 16.521], [10.077, 8.74, 16.628], [7.856, 6.604, 13.764], [7.048, 0.082, 18.194], [2.077, 10.261, 12.068], [4.243, 0.12, 17.862], [9.871, 4.905, 16.726], [2.924, 4.077, 11.593], [5.633, 6.159, 14.048], [1.76, 5.531, 16.462], [4.836, 5.127, 16.246], [10.264, 6.904, 18.362], [8.78, 2.143, 15.252], [5.833, 5.13, 18.47], [8.911, 8.352, 12.993], [7.69, 2.307, 13.471]]}, "run_times": ["melt and quench of 2 cells with the learned potential PET-MAD, 64 runs (166 atoms): 3,004 to 6,030 s each on 4 vCPUs (AMD EPYC).", "r²SCAN relaxation, 127 runs (166 atoms): 113 to 1,209 s each on 16 vCPUs (AMD EPYC, Intel Xeon).", "HSE06 single point, 4 runs (166 atoms): 428 to 587 s each on 16 vCPUs (AMD EPYC)."]}